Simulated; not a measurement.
{"material": "amorphous Lu₀.₇Al₀.₃O₁.₅ on GaN", "family": "amorphous insulators on GaN and silicon carbide", "design": {"channel": "GaN", "host": "Lu", "guest": "Al", "share": 0.3, "nitrogen": 0}, "what": "band alignment of amorphous Lu₀.₇Al₀.₃O₁.₅ on GaN(0001)", "method": "The line-up is the mean of 10 stacks in r²SCAN, and the insulator's edges are the median of 6 vibrating cells in dielectric-dependent PBE0. All were quenched with the learned potential PET-MAD. The channel's edges are HSE06's, with spin–orbit coupling. The code is our DFT code, but for the channel's lattice and spin–orbit shift and the permittivity, which are VASP's. The interfaces are abrupt, with no interlayer. A stack has a gap if r²SCAN gives it over 0.3 eV at its one k-point. The others are averaged in, and the barriers are unsound if they are the majority. The optical permittivity is from r²SCAN in VASP.", "check_against_measurements": {"summary": "Barriers for holes were compared with 18 photoemission values from three groups, mostly of simple oxides on GaN. A change of insulator within one group's values was 0.63 eV off, against 1.03 eV for predicting no change, but among the metal oxides alone it was hardly better than predicting no change. Barriers for electrons failed the same check (1.6 eV off, no better than no change), and oxynitrides, the interface's own dipole and the other properties are unchecked.", "properties": {"barrier for holes": {"bar": "missed, with an error in a change of 0.63 eV, where 0.5 was allowed and predicting no change gives 1.03", "least_change_taken_as_resolved": "0.65 eV"}}, "failed": {"barrier for electrons": "an error in a change of 1.63 eV, against a bar of 0.50 and 1.60 for predicting no change"}}, "known_limit": "Against 12 measured cases on GaN and SiC, ten of this method's conduction edges were within about 0.8 eV, as often high as low. MgO's was about 3 eV too low, and that of an oxide of Al and Ti 1.5 eV too high. So a change in the barrier for electrons between insulators was no better than predicting none.", "caveats": ["By our own rule, a cell is partly crystallised if its cations' strongest Bragg peak is over half a perfect crystal's. Glassy ones have 0.15 to 0.4 of it, and some lie between.", "The hybrid's gaps of these glasses can miss those of real films by about 2 eV either way. Silica's is 9.9 eV against a measured 8.9 (Afanas'ev and Stesmans, 2000), and MgO's barriers on GaN are 2.3 eV for holes and 0.1 for electrons, against a measured 1.2 and 2.8 (Supardan and colleagues, 2019)."], "percent_of_stacks_with_a_gap": 100.0, "channel_gap_ev": 3.154, "values": {"electron_barrier_ev": 1.783, "hole_barrier_ev": 1.2, "insulator_gap_ev": 6.137, "density_g_cm3": 7.566, "optical_permittivity": 3.361}, "standard_errors_of_sampling": {"electron_barrier_ev": 0.089, "hole_barrier_ev": 0.072, "insulator_gap_ev": 0.063, "density_g_cm3": 0.052, "optical_permittivity": 0.021}, "partly_crystallised_but_counted_with_the_rest": {"stacks": "0 of 10", "cells_of_the_glass": "0 of 6"}, "definitions": "The barrier for holes is the channel's valence edge less the insulator's, and that for electrons is the insulator's conduction edge less the channel's. By our own rule, the glass's valence edge passes over one filled level for every 20 anions, which in oxides usually puts it 0.2 to 0.7 eV under the highest, and with nitrogen can put it further. Its conduction edge passes over up to as many empty levels that are spread over fewer than ten atoms.", "run_times": ["r²SCAN and HSE06 on the channel's crystal in our DFT code (4 atoms): 11 s on 16 vCPUs (Intel Xeon).", "melt, quench and vibrations of the glass with PET-MAD, 6 runs (100 atoms): 756 to 827 s each on 4 vCPUs (Intel Xeon).", "r²SCAN relaxation of the glass in our DFT code, 6 runs (100 atoms): 204 to 992 s each on 16 vCPUs (AMD EPYC, Intel Xeon).", "levels of the glass in our DFT code, once with HSE06 and twice with dielectric-dependent PBE0, 6 runs (100 atoms): 397 to 577 s each on 16 vCPUs (AMD EPYC).", "melt and quench of the insulator on the channel with PET-MAD, 10 runs (287 atoms): 1,180 to 1,779 s each on 16 vCPUs (AMD EPYC).", "r²SCAN relaxation of the stack in our DFT code, 10 runs (377 atoms): 473 to 991 s each on 16 vCPUs (Intel Xeon)."]}